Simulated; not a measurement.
{"formula": "Cs2LiCdBr5", "space_group": "Cmc2_1", "property": "relaxed structure and formation energy", "method": {"name": "r²SCAN+rVV10", "program": "dft"}, "notes": ["A learned potential took the relaxation's first steps, and DFT finished it. No distortion of lower symmetry was looked for, except any that an order of spins or orbitals brings, so the crystal may be unstable against one.", "The hull is built from a list of measured and predicted phases of these elements, in the same method. Most of those were relaxed by a learned potential and then loosely by DFT, which in a few left the potential's cell as it was.", "A label such as Cs1 counts that element's sites, in the structure's order.", "The formation energy is relative to bcc Cs, bcc Li, hcp Cd and solid Br₂.", "Our list of phases has no other structure of this formula, so none was compared.", "The gap of a halide in r²SCAN+rVV10 is typically 25 to 35% too narrow, by our tests."], "structure": {"cell": {"a": 4.354, "b": 20.413, "c": 14.1}, "sites": [["Cs", "4a", 0, 0.1103, 0], ["Cs", "4a", 0, 0.1303, 0.3853], ["Li", "4a", 0, 0.4282, 0.2423], ["Cd", "4a", 0, 0.2094, 0.6716], ["Br", "4a", 0, 0.0751, 0.6478], ["Br", "4a", 0, 0.2833, 0.0426], ["Br", "4a", 0, 0.3081, 0.3079], ["Br", "4a", 0, 0.3389, 0.6905], ["Br", "4a", 0, 0.4969, 0.3828]], "relaxed_in": "r²SCAN+rVV10", "before_relaxation": {"source": "a calculated one from the Alexandria database", "space_group": "Cmc2_1", "cell": {"a": 4.465, "b": 21.069, "c": 14.544}, "sites": [["Cs", "4a", 0, 0.1198, 0], ["Cs", "4a", 0, 0.1272, 0.386], ["Li", "4a", 0, 0.4214, 0.2528], ["Cd", "4a", 0, 0.2098, 0.6755], ["Br", "4a", 0, 0.0784, 0.6639], ["Br", "4a", 0, 0.2891, 0.0478], ["Br", "4a", 0, 0.3048, 0.3112], ["Br", "4a", 0, 0.3367, 0.6916], ["Br", "4a", 0, 0.4922, 0.3901]]}}, "values": {"formation_energy_eV_per_atom": -1.644, "energy_above_hull_meV_per_atom": 32, "cohesive_energy_eV_per_atom": 2.97, "band_gap_eV": 3.41, "gap_is_direct": true, "least_direct_gap_eV": 3.41, "density_g_per_cm3": 4.16, "volume_Å3_per_atom": 34.81, "magnetic_order": "none", "dimensions_of_bonding": 3, "is_polar": true, "nearest_neighbours_Å": {"Li–Br": 2.43, "Cd–Br": 2.66, "Cs–Br": 3.49}, "neighbours": {"Cs1": "8 Br (7 at 3.50 to 3.85 and 1 at 4.32 Å) and 2 Li at 4.31 Å [1 more Br at 5.02 Å]", "Cs2": "8 Br at 3.49 to 3.87 Å", "Li": "4 Br (1 at 2.43, 2 at 2.55 and 1 at 2.62 Å) [LiBr₄, with angles of 99, 105, 116 and 117°]", "Cd": "6 Br at 2.66 to 2.93 Å [CdBr₆ octahedron, uneven bonds, angles 82 to 100°]", "Br1": "2 Li at 2.55 Å, 1 Cd at 2.76 Å and 2 Cs at 3.87 and 4.32 Å", "Br2": "2 Cd at 2.84 Å (100° apart) and 3 Cs (2 at 3.57 and 1 at 3.58 Å)", "Br3": "1 Li at 2.62 Å, 2 Cd at 2.93 Å and 3 Cs (1 at 3.79 and 2 at 3.85 Å)", "Br4": "1 Cd at 2.66 Å and 4 Cs (2 at 3.56 and 2 at 3.61 Å)", "Br5": "1 Li at 2.43 Å and 4 Cs (2 at 3.49 and 2 at 3.50 Å)"}, "shortest_distances_of_other_pairs_Å": {"Li–Cd": 3.69}, "lowest_mixture_of_other_formulas": [{"formula": "CsCdBr3", "space_group": "P6_3/mmc", "share_of_atoms": 0.556, "formation_energy_eV_per_atom": -1.498, "structure_is_from": "the Materials Project"}, {"formula": "Cs3Li2Br5", "space_group": "Imm2", "share_of_atoms": 0.37, "formation_energy_eV_per_atom": -1.931, "structure_is_from": "the Materials Project"}, {"formula": "LiBr", "space_group": "Fm-3m", "share_of_atoms": 0.074, "formation_energy_eV_per_atom": -1.736, "structure_is_from": "the Materials Project"}], "energy_above_that_mixture_meV_per_atom": 32}, "notes_on_the_results": {"notes": ["Through its 4 Br, Li shares edges with 2 Cd, and corners with 2 Li (Li–Br–Li 117°). Through its 6 Br, Cd shares edges with 2 Li and 2 Cd. That count leaves out Cs.", "No moments survive from a start with parallel spins.", "The band gap is direct, at Γ."], "on_the_method": {"known_error": "On compounds with a large volume per atom in our tests, it missed measured formation enthalpies by 0.06 eV per atom and volumes by 1.7% on average. Its competing phases and elements may have used any of our builds. Put on one zero, their energies agreed within 0.13 meV per atom in nine of ten, but about one magnetic run in fifty ended in another state."}}, "run_times": {"relaxation_and_ground_state": ["The learned potential PET-MAD, first guess at the structure, which DFT may not use (18 atoms): 13 s on 4 vCPUs (AMD EPYC).", "r²SCAN+rVV10 single point (18 atoms, 20 k-points, spin-polarised): 67 s on 4 vCPUs (Intel Xeon).", "r²SCAN+rVV10 single point (18 atoms, 81 k-points): 17 s on 16 vCPUs (Intel Xeon).", "r²SCAN+rVV10 relaxation (18 atoms, 20 k-points, 7 steps): 34 s on 16 vCPUs (Intel Xeon).", "r²SCAN+rVV10 single point with band energies, 2 runs (18 atoms, 20 k-points): 12 s (bands at 9 k-points) and 13 s (bands at 26 k-points) on 16 vCPUs (Intel Xeon).", "Together these used 26 vCPU-minutes."]}}